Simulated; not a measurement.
{"formula": "CrP5O15", "space_group": "Pc", "property": "orbital make-up of the electronic states", "method": {"name": "r²SCAN+U+rVV10 (U = 1 eV on Cr), with Löwdin's projections of the states", "program": "our DFT code", "known_error": "In our tests on eleven compounds of Cr to Ni, VASP's U, which acts on other orbitals than our DFT code's, gave the d states 1 to 9 points more of the valence edge, in one made the lowest empty state another band's, and moved the d states' centre up by up to 0.4 eV and the anion's p down by up to 0.6 in the five where those were compared, while another choice of orbitals often changes a share by 10 to 60% of itself."}, "notes": ["Our DFT code projects the states on free atoms' orbitals, made orthogonal by Löwdin's method, and our own script averages over energy, so counts and shares are approximate.", "A shell's centre is the mean energy of the middle 80% of its filled states, over all its element's atoms, and its marks are the means around their 10% and 90% points. Its count includes its share of the bonds, so a formally empty shell has one too.", "Energies are from the valence-band top, and states are counted down to −12 eV. A shell may have gaps between its marks, so its centre is a mean and needn't be a level. Weight in a distant band can pull a mark far out, and the centre too.", "The U lowers the filled states of the shell that it acts on and raises the empty ones, so these figures depend on its size.", "The shares of the highest filled and the lowest empty state are means over any states that are degenerate with them. Those within 0.3 eV can differ, since a flatter band nearby can outweigh that state.", "The rest of the states lies in shells that aren't named, such as most elements' outer s, or in no orbital, as between the atoms. Most metals' empty p shells aren't projected on, so their neighbours' counts and shares take in part of that weight.", "The remaining notes are on the crystal's structure and ground state.", "In our tests on oxides, the gap in r²SCAN with a U missed measured ones by 0.5 eV on average, and was about as often too wide as too narrow.", "r²SCAN+U+rVV10 can choose the wrong magnetic order, or give one to a crystal that really has none."], "caution": "Some of these results are doubtful; see the notes after them.", "structure": {"cell": {"a": 5.046, "b": 9.142, "c": 12.81, "beta": 109.25}, "sites": [["Cr", "2a", 0.0098, -0.0069, 0.0012], ["P", "2a", 0.0051, 0.0263, 0.7508], ["P", "2a", 0.4496, 0.1805, 0.9236], ["P", "2a", 0.2761, 0.4693, 0.8269], ["P", "2a", 0.4249, 0.4851, 0.6268], ["P", "2a", 0.5748, 0.1943, 0.5823], ["O", "2a", 0.044, 0.0532, 0.1553], ["O", "2a", 0.1432, 0.4891, 0.0434], ["O", "2a", 0.2678, 0.1345, 0.8006], ["O", "2a", 0.3648, 0.3766, 0.3626], ["O", "2a", 0.2699, 0.1678, 0.5618], ["O", "2a", 0.3271, 0.1193, 1.0053], ["O", "2a", 0.4154, 0.3538, 0.919], ["O", "2a", 0.3963, 0.4114, 0.7351], ["O", "2a", 0.6153, 0.3673, 0.5945], ["O", "2a", 0.574, 0.3695, 0.1498], ["O", "2a", 0.7028, 0.1393, 0.5004], ["O", "2a", 0.7523, 0.1547, 0.9416], ["O", "2a", 0.9631, 0.5305, 0.2925], ["O", "2a", 0.7506, 0.1402, 0.7044], ["O", "2a", 0.9657, 0.059, 0.3438]], "relaxed_in": "r²SCAN+U+rVV10 (U = 1 eV on Cr)", "starting_structure": "a calculated one from the Materials Project"}, "values": {"filled_shells": {"Cr 3d": {"electrons_per_atom": 4.0, "centre_eV": -2.09, "lower_mark_eV": -6.0, "upper_mark_eV": -0.1}, "P 3p": {"electrons_per_atom": 1.1, "centre_eV": -6.36, "lower_mark_eV": -10.6, "upper_mark_eV": -2.5}, "O 2p": {"electrons_per_atom": 4.9, "centre_eV": -3.7, "lower_mark_eV": -7.7, "upper_mark_eV": -1.4}}, "shares_within_0.3_eV_of_the_valence_band_top_percent": {"Cr 3d": 57, "O 2p": 37, "P 3p": 2, "the rest": 4}, "shares_within_0.3_eV_of_the_conduction_band_bottom_percent": {"O 2p": 95, "P 3p": 2, "Cr 3d": 1, "the rest": 2}, "shares_of_the_highest_filled_state_percent": {"Cr 3d": 55, "O 2p": 40, "P 3p": 1, "the rest": 4}, "shares_of_the_lowest_empty_state_percent": {"O 2p": 97, "P 3p": 2, "the rest": 2}}, "ground_state": {"method": "r²SCAN+U+rVV10", "program": "our DFT code", "energy_above_hull_meV_per_atom": 121, "magnetic_order": "antiferromagnetic"}, "notes_on_the_results": {"notes": ["What a shell has below the lowest energy that is counted, as in the 2s bands of N, O and F, is left out, so its count can be short. That limit may run through a band here, so the marks and centres of P 3p may depend on it.", "The remaining notes are on the crystal's structure and ground state.", "The crystal's relaxation moved far from the starting structure.", "The electrons with a U may settle in several states, and this is the lowest that a search found in this cell."]}, "run_times": {"this_property": ["Our DFT code, r²SCAN+U+rVV10 single point with density of states (84 atoms, 54 k-points, 165-point k-mesh for the density of states, spin-polarised): 59 min on 16 vCPUs (Intel Xeon)."]}}